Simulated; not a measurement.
{"formula": "Zr4RhZn", "space_group": "I422", "property": "optical response and colour of a metal", "method": {"name": "r²SCAN", "program": "dft", "known_error": "In our tests on 21 metals, its reflectance near 633 nm missed the measured one by 4 percentage points in the median, but by 19 to 28 in copper, TiN and AuAl₂, and in an earlier test by 38 in VN."}, "notes": ["The spectrum is that of independent particles, without local fields or spin–orbit coupling. The free electrons' damping isn't calculated, but taken as 0.1 eV. The transitions between bands are smeared by 0.1 eV, and their lifetimes, which would smooth peaks and dips, are left out.", "A reflectance is a flat surface's at normal incidence, and the colour is that of its mirror reflection in daylight. They and ε are means over polarisations. The film is free-standing and has that mean ε, and the sunlight is AM1.5G. The sphere is far smaller than the wavelength, and a value for a range is a mean over photon energy.", "The lowest plasmon is taken as the first energy at which ε₁ rises through zero with an ε₂ under 2, or under 5 if that zero is sharp. The strongest peak of energy loss can lie far higher. Over 8 eV ε₁ often grazes zero, so the plasmon can be many eV wide, and another zero could have counted. Its energy hasn't been tested against measurement."], "structure": {"cell": {"a": 6.679, "c": 5.309}, "sites": [["Zr", "8j", 0.1596, 0.6596, 0.25], ["Rh", "2a", 0, 0, 0], ["Zn", "2b", 0, 0, 0.5]], "relaxed_in": "r²SCAN", "starting_structure": "a calculated one from the Alexandria database"}, "values": {"unscreened_plasma_energy_of_free_electrons_eV": 2.68, "least_unscreened_plasma_energy_over_polarisations_eV": 2.35, "polarisation_of_plasmon_and_onset": "along c", "lowest_plasmon_eV": 15.99, "interband_onset_eV": null, "reflectance_percent": {"450 nm": 54, "550 nm": 57, "633 nm": 60, "650 nm": 62}, "permittivity_at_633_nm": {"ε1": -6.7, "ε2": 19}, "interband_ε2": {"0.5 eV": 149, "0.75 eV": 87, "1 eV": 53, "1.25 eV": 37, "1.5 eV": 30, "2 eV": 19, "3 eV": 15, "5 eV": 8.6}, "plasmonic_quality_−ε1/ε2_at_633_nm": 0.34, "colour_CIELAB": {"L*": 80, "a*": 1, "b*": 3, "C*": 3}, "sunlight_absorbed_by_an_opaque_piece_percent": 35, "daylight_through_a_10_nm_film_percent": 24, "width_of_hyperbolic_range_eV": 0.0, "absorption_of_a_small_sphere_in_water_um2_per_um3": {"400 to 700 nm": 15, "700 to 1350 nm": 4.1}, "mean_interband_ε2_from_800_to_2500_nm": 65}, "ground_state": {"method": "r²SCAN", "program": "dft", "energy_above_hull_meV_per_atom": 17, "magnetic_order": "none"}, "notes_on_the_results": {"notes": ["The free electrons' plasma energy is 2.68 eV (2.4 across c and 3.2 along c). The plasmon is given for light polarised along c, where the crystal conducts best. That polarisation's ε₁ first rises through zero at 0.25 eV, but with an ε₂ of 232 that is too damped to count as a plasmon. The lowest zero that is sharp, or has little loss, is the plasmon at 15.99 eV.", "For light polarised along c, the ε₂ of the transitions between bands is already over 1 at 0.3 eV, the lowest energy that is looked at, so no onset is given. A clear window, in which it stays under 1 just above the plasmon, is looked for only where the plasmon lies under 5 eV.", "At 633 nm, depending on the polarisation, it reflects 58% across c and 65% along c, a contrast of 7 points.", "The absorption of a small sphere of it in water has no strong, clear peak between 0.5 and 5 eV, but rises to 63 μm² per μm³ by 5 eV. The sphere's plasmon needs ε₁ near −3.5 and a small ε₂.", "From 2.80 eV to 2.86 eV, ε₁ is negative for one polarisation and positive for another. But to count as hyperbolic it has to be larger in size than ε₂ in both, and no such range is 0.05 eV wide. Within that stretch it comes nearest at 2.84 eV, where ε is −5.8 + 17i across c and 0.09 + 14i along c.", "The remaining notes are on the crystal's structure and ground state.", "The crystal lies 17 meV per atom above another structure of this formula, one built by analogy with a form of Zr₄AgZn, in space group P4/mmm."]}, "run_times": {"this_property": ["r²SCAN single point with independent-particle optics (6 atoms, 8×8×8 k-mesh, 100 bands, k·p interpolation between the k-points): 85 s on 4 vCPUs (Intel Xeon)."]}}